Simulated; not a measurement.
{"formula": "Mn3Pd12Au", "space_group": "P4/mmm", "property": "orbital make-up of the electronic states", "method": {"name": "r²SCAN, with Löwdin's projections of the states", "program": "our DFT code", "known_error": "In our tests on 61 crystals, our DFT code and VASP agreed within 0.05 eV on a centre and 1 point on a share nine times in ten, but another choice of orbitals often changes a share by 10 to 60% of itself, and typically moves a centre by 0.1 eV, or by 0.3 for an early metal's d and 0.7 for a metal's p."}, "notes": ["Our DFT code projects the states on free atoms' orbitals, made orthogonal by Löwdin's method, and our own script averages over energy, so counts and shares are approximate.", "A shell's centre is the mean energy of the middle 80% of its filled states, over all its element's atoms, and its marks are the means around their 10% and 90% points. Its count includes its share of the bonds, so a formally empty shell has one too.", "Energies are from the Fermi level, and states are counted down to −12 eV. A shell may have gaps between its marks, so its centre is a mean and needn't be a level. Weight in a distant band can pull a mark far out, and the centre too.", "Densities of states are of both spins, and are converged to about 5%, except beside narrow peaks and in dips. Those at the Fermi level are averaged over about 0.1 eV, so beside a steep edge they take in its tail.", "The rest of the states lies in shells that aren't named, such as most elements' outer s, or in no orbital, as between the atoms. Most metals' empty p shells aren't projected on, so their neighbours' counts and shares take in part of that weight.", "These states are calculated without spin–orbit coupling, which would split Au 5d.", "The remaining notes are on the crystal's structure and ground state.", "r²SCAN can give a metal moments that are too large, or that the real one lacks, and can choose the wrong order."], "caution": "The crystal's structure or ground state is in some doubt; see the notes after the results.", "values": {"filled_shells": {"Mn 3d": {"electrons_per_atom": 5.4, "centre_eV": -2.88, "lower_mark_eV": -4.6, "upper_mark_eV": -1.0}, "Pd 4d": {"electrons_per_atom": 9.4, "centre_eV": -2.59, "lower_mark_eV": -4.7, "upper_mark_eV": -0.7}, "Au 5d": {"electrons_per_atom": 9.7, "centre_eV": -4.12, "lower_mark_eV": -5.4, "upper_mark_eV": -1.3}}, "states_at_the_fermi_level_per_eV_per_atom": 0.87, "mean_states_per_eV_per_atom_in_ranges_from_the_fermi_level": {"−1.5 to 0 eV": 1.55, "−0.3 to 0 eV": 0.96, "0 to 0.3 eV": 0.6, "0 to 1.5 eV": 0.33}, "shares_at_the_fermi_level_percent": {"Pd 4d": 80, "Mn 3d": 4, "Au 5d": 1, "the rest": 15}, "states_at_the_fermi_level_per_eV_per_atom_of_its_element": {"Mn 3d": 0.19, "Pd 4d": 0.92, "Au 5d": 0.18}}, "structure": {"cell": {"a": 3.913, "c": 15.708}, "sites": [["Mn", "1a", 0, 0, 0], ["Mn", "2g", 0, 0, 0.248], ["Pd", "1c", 0.5, 0.5, 0], ["Pd", "1d", 0.5, 0.5, 0.5], ["Pd", "2h", 0.5, 0.5, 0.2471], ["Pd", "4i", 0, 0.5, 0.1237], ["Pd", "4i", 0, 0.5, 0.3704], ["Au", "1b", 0, 0, 0.5]], "relaxed_in": "r²SCAN", "starting_structure": "a calculated one from the Alexandria database"}, "ground_state": {"method": "r²SCAN", "program": "our DFT code", "energy_above_hull_meV_per_atom": 5, "magnetic_order": "antiferromagnetic", "kind_of_order_is_decided_in_this_method": false}, "notes_on_the_results": {"notes": ["Within 1.5 eV of the Fermi level the density of states, per eV and atom and averaged over about 0.1 eV, is highest (2.01) at −0.85 eV. Within 1.5 eV of the Fermi level it is lowest (0.18) at the upper end of that range.", "The remaining notes are on the crystal's structure and ground state.", "The magnetic order is undecided, since the lowest states are too close to rank with confidence."]}, "run_times": {"this_property": ["Our DFT code, r²SCAN single point with density of states (32 atoms, 243 k-points, 867-point k-mesh for the density of states, spin-polarised): 2.0 min on 16 vCPUs (AMD EPYC)."]}}